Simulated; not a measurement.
{"formula": "Zr6CoPd2", "space_group": "P-62m", "property": "optical response and colour of a metal", "method": {"name": "r²SCAN", "program": "dft", "known_error": "In our tests on 21 metals, its reflectance near 633 nm missed the measured one by 4 percentage points in the median, but by 19 to 28 in copper, TiN and AuAl₂, and in an earlier test by 38 in VN."}, "notes": ["The spectrum is that of independent particles, without local fields or spin–orbit coupling. The free electrons' damping isn't calculated, but taken as 0.1 eV. The transitions between bands are smeared by 0.1 eV, and their lifetimes, which would smooth peaks and dips, are left out.", "A reflectance is a flat surface's at normal incidence, and the colour is that of its mirror reflection in daylight. They and ε are means over polarisations. The film is free-standing and has that mean ε, and the sunlight is AM1.5G. The sphere is far smaller than the wavelength, and a value for a range is a mean over photon energy.", "The lowest plasmon is taken as the first energy at which ε₁ rises through zero with an ε₂ under 2, or under 5 if that zero is sharp. The strongest peak of energy loss can lie far higher. Over 8 eV ε₁ often grazes zero, so the plasmon can be many eV wide, and another zero could have counted. Its energy hasn't been tested against measurement.", "The remaining notes are on the crystal's structure and ground state.", "r²SCAN puts the magnetic metals Cr, Fe and Co too low in energy beside many of their compounds, so one that has been made can seem unstable, most of all where that element is among its competing phases."], "structure": {"cell": {"a": 7.808, "c": 3.339}, "sites": [["Zr", "3f", 0.4077, 0, 0], ["Zr", "3g", 0.758, 0, 0.5], ["Co", "1a", 0, 0, 0], ["Pd", "2d", "1/3", "2/3", 0.5]], "relaxed_in": "r²SCAN", "starting_structure": "a calculated one from the Alexandria database"}, "values": {"unscreened_plasma_energy_of_free_electrons_eV": 2.92, "least_unscreened_plasma_energy_over_polarisations_eV": 2.13, "polarisation_of_plasmon_and_onset": "along c", "lowest_plasmon_eV": 12.29, "interband_onset_eV": null, "reflectance_percent": {"450 nm": 54, "550 nm": 61, "633 nm": 60, "650 nm": 61}, "permittivity_at_633_nm": {"ε1": -5.9, "ε2": 24}, "interband_ε2": {"0.5 eV": 152, "0.75 eV": 73, "1 eV": 45, "1.25 eV": 33, "1.5 eV": 30, "2 eV": 23, "3 eV": 15, "5 eV": 9.3}, "plasmonic_quality_−ε1/ε2_at_633_nm": 0.25, "colour_CIELAB": {"L*": 82, "a*": -1, "b*": 5, "C*": 6}, "sunlight_absorbed_by_an_opaque_piece_percent": 36, "daylight_through_a_10_nm_film_percent": 21, "width_of_hyperbolic_range_eV": 0.0, "absorption_of_a_small_sphere_in_water_um2_per_um3": {"400 to 700 nm": 15, "700 to 1350 nm": 4.4}, "mean_interband_ε2_from_800_to_2500_nm": 59}, "ground_state": {"method": "r²SCAN", "program": "dft", "energy_above_hull_meV_per_atom": 72, "magnetic_order": "none"}, "notes_on_the_results": {"notes": ["The free electrons' plasma energy is 2.92 eV (2.1 across c and 4.1 along c). The plasmon is given for light polarised along c, where the crystal conducts best. With the transitions between bands, the lowest plasmon lies at 12.29 eV, where that polarisation's ε₁ rises through zero and ε₂, with the free electrons' part, is 1.4.", "For light polarised along c, the ε₂ of the transitions between bands is already over 1 at 0.3 eV, the lowest energy that is looked at, so no onset is given. A clear window, in which it stays under 1 just above the plasmon, is looked for only where the plasmon lies under 5 eV.", "At 633 nm, by axis, ε is −1.1 + 21i across c and −15 + 29i along c. Depending on the polarisation, it reflects 56% across c and 70% along c, a contrast of 15 points by the unrounded values.", "The absorption of a small sphere of it in water has no strong, clear peak between 0.5 and 5 eV, but rises to 58 μm² per μm³ by 5 eV. The sphere's plasmon needs ε₁ near −3.5 and a small ε₂.", "From 0.3 eV, the lowest energy that is looked at, to 0.52 eV, ε₁ is negative for one polarisation and positive for another, and that is the widest of several such stretches. But to count as hyperbolic it has to be larger in size than ε₂ in both, and no such range is 0.05 eV wide. Within that stretch it comes nearest at 0.43 eV, where ε is 32 + 157i across c and −43 + 212i along c."]}, "run_times": {"this_property": ["r²SCAN single point with independent-particle optics (9 atoms, 468 k-points, 161 bands, k·p interpolation between the k-points): 1.7 min on 4 vCPUs (AMD EPYC)."]}}